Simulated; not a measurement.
{"formula": "LaO(NO3)", "space_group": "Pmmn", "property": "lattice thermal conductivity", "of": {"temperature_K": 300}, "method": {"name": "harmonic phonons by finite displacements in r²SCAN", "program": "Our DFT code for the forces and phonopy 4.13 for the interpolation, with our own scripts for the force constants and sums", "known_error": "In our tests of r²SCAN, 11 of 136 crystals with a measured structure had an imaginary mode, and in 7 crystals whose lowest mode was at 20i to 73i cm⁻¹, VASP's lay within 9 cm⁻¹ of it."}, "notes": ["The remaining notes are on the crystal's structure and ground state.", "The gap in r²SCAN is typically 20 to 30% too narrow, by our tests."], "caution": "Some of these results are doubtful; see the notes after them.", "structure": {"origin_choice": 2, "cell": {"a": 4.025, "b": 4.77, "c": 8.069}, "sites": [["La", "2a", 0.25, 0.25, 0.1307], ["N", "2a", 0.25, 0.25, 0.6308], ["O", "2a", 0.25, 0.25, 0.4794], ["O", "2b", 0.25, 0.75, 0.0272], ["O", "4e", 0.25, 0.024, 0.7115]], "relaxed_in": "r²SCAN", "starting_structure": "a calculated one from the Materials Project"}, "values": {"conductivity_W_per_m_K": null}, "ground_state": {"method": "r²SCAN", "program": "our DFT code", "energy_above_hull_meV_per_atom": 40, "magnetic_order": "none"}, "notes_on_the_results": {"notes": ["No conductivity was calculated, since the Boltzmann equation needs every phonon to be real.", "There are imaginary modes at 4 of the 10 wavevectors that were calculated. The lowest calculated mode is 74i cm⁻¹ at Γ. It has 97% of its kinetic energy on O. O moves furthest. So the crystal would distort at 0 K, unless zero-point motion prevents it. Heat can make such a structure stable, which harmonic phonons can't show.", "The remaining notes are on the crystal's structure and ground state.", "The crystal lies 40 meV per atom above another structure of this formula, one built by analogy with a form of YNO₄, in space group Pcca."]}, "run_times": {"this_property": ["Our DFT code, r²SCAN single point, 13 runs (12 atoms, 128 k-points): 22 to 37 s each on 4 vCPUs (Intel Xeon), summing to 6.6 min.", "Our DFT code, r²SCAN single point, 58 runs: from 8 s (24 atoms, 64 k-points) to 52 s (48 atoms, 32 k-points) on 16 vCPUs, summing to 20 min.", "Our DFT code, r²SCAN DFPT permittivity and Born charges with their ground state (12 atoms, 72 k-points, further k-points of its own for the field's response): 11 s on 16 vCPUs (Intel Xeon).", "phonopy, phonon spectrum and thermal properties from given force constants (12 atoms): 4 s on 4 vCPUs (AMD EPYC).", "phonopy, phonon density of states from given force constants (12 atoms): 3 s on 4 vCPUs (AMD EPYC).", "Together these used 5.9 vCPU-hours."]}}